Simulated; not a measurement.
{"formula": "CaScZn2", "space_group": "P4/mmm", "property": "optical response and colour of a metal", "method": {"name": "r²SCAN", "program": "dft", "known_error": "In our tests on 21 metals, its reflectance near 633 nm missed the measured one by 4 percentage points in the median, but by 19 to 28 in copper, TiN and AuAl₂, and in an earlier test by 38 in VN."}, "notes": ["The spectrum is that of independent particles, without local fields or spin–orbit coupling. The free electrons' damping isn't calculated, but taken as 0.1 eV. The transitions between bands are smeared by 0.1 eV, and their lifetimes, which would smooth peaks and dips, are left out.", "A reflectance is a flat surface's at normal incidence, and the colour is that of its mirror reflection in daylight. They and ε are means over polarisations. The film is free-standing and has that mean ε, and the sunlight is AM1.5G. The sphere is far smaller than the wavelength, and a value for a range is a mean over photon energy. The dip is the lowest clear local minimum from 390 to 750 nm, and its place is only rough.", "The lowest plasmon is taken as the first energy at which ε₁ rises through zero with an ε₂ under 2, or under 5 if that zero is sharp. The strongest peak of energy loss can lie far higher. Over 8 eV ε₁ often grazes zero, so the plasmon can be many eV wide, and another zero could have counted. Its energy hasn't been tested against measurement."], "structure": {"cell": {"a": 4.942, "c": 3.421}, "sites": [["Ca", "1a", 0, 0, 0], ["Sc", "1c", 0.5, 0.5, 0], ["Zn", "2e", 0, 0.5, 0.5]], "relaxed_in": "r²SCAN", "starting_structure": "a calculated one from the Alexandria database"}, "values": {"unscreened_plasma_energy_of_free_electrons_eV": 4.5, "least_unscreened_plasma_energy_over_polarisations_eV": 3.91, "polarisation_of_plasmon_and_onset": "along c", "lowest_plasmon_eV": 12.58, "interband_onset_eV": null, "reflectance_percent": {"450 nm": 47, "550 nm": 45, "633 nm": 41, "650 nm": 41}, "permittivity_at_633_nm": {"ε1": 2.2, "ε2": 11}, "dip_in_reflectance": {"wavelength_nm": 630, "reflectance_percent": 41}, "interband_ε2": {"0.5 eV": 37, "0.75 eV": 25, "1 eV": 16, "1.25 eV": 7.4, "1.5 eV": 8.5, "2 eV": 11, "3 eV": 13, "5 eV": 4.1}, "colour_CIELAB": {"L*": 72, "a*": -3, "b*": -4, "C*": 5}, "sunlight_absorbed_by_an_opaque_piece_percent": 43, "daylight_through_a_10_nm_film_percent": 33, "width_of_hyperbolic_range_eV": 0.0, "absorption_of_a_small_sphere_in_water_um2_per_um3": {"400 to 700 nm": 18, "700 to 1350 nm": 11}, "mean_interband_ε2_from_800_to_2500_nm": 16}, "ground_state": {"method": "r²SCAN", "program": "dft", "energy_above_hull_meV_per_atom": 62, "magnetic_order": "none"}, "notes_on_the_results": {"notes": ["The free electrons' plasma energy is 4.50 eV (3.9 across c and 5.5 along c). The plasmon is given for light polarised along c, where the crystal conducts best. That polarisation's ε₁ first rises through zero at 1.67 eV, but with an ε₂ of 6.7 that is too damped to count as a plasmon. The lowest zero that is sharp, or has little loss, is the plasmon at 12.58 eV.", "Up to 8 eV, the mean ε₂ of the transitions between bands has a local peak of 14 at 2.4 eV. For light polarised along c, the ε₂ of the transitions between bands is already over 1 at 0.3 eV, the lowest energy that is looked at, so no onset is given. A clear window, in which it stays under 1 just above the plasmon, is looked for only where the plasmon lies under 5 eV.", "At 633 nm, depending on the polarisation, it reflects 44% across c and 35% along c, a contrast of 9 points.", "Between 0.5 and 5 eV, a small sphere of it in water absorbs with its most prominent peak at 4.77 eV, where its cross-section for each volume is 123 μm² per μm³ and ε is −3.0 + 3.5i for the polarisation that absorbs most. The sphere's plasmon needs ε₁ near −3.5 and a small ε₂.", "From 2.44 eV to 2.87 eV, ε₁ is negative for one polarisation and positive for another, and that is the widest of several such stretches. But to count as hyperbolic it has to be larger in size than ε₂ in both, and no such range is 0.05 eV wide. Within that stretch it comes nearest at 2.83 eV, where ε is −0.59 + 13i across c and 0.80 + 16i along c."]}, "run_times": {"this_property": ["r²SCAN single point with independent-particle optics (4 atoms, 686 k-points, 59 bands, k·p interpolation between the k-points): 31 s on 4 vCPUs (Intel Xeon)."]}}